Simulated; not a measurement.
{"formula": "Au", "space_group": "P6_3/mmc", "property": "Mössbauer parameters", "of": {"nucleus": "197Au"}, "method": {"name": "r²SCAN", "program": "dft", "known_error": "Those of linear gold(I) were 11 to 38% too small, and those of square-planar gold(III) up to 1.9 mm/s off, most of all where the measured one is near zero."}, "notes": ["Spin–orbit coupling is left out, which can move the gradients at and beside Au. In our tests it moved some heavy elements' by next to nothing, and Bi's in Bi₂Se₃ by over half."], "structure": {"cell": {"a": 2.887, "c": 4.868}, "sites": [["Au", "2c", "1/3", "2/3", 0.25]], "relaxed_in": "r²SCAN", "starting_structure": "a calculated one from the Open Quantum Materials Database"}, "values": {"sites": {"Au": {"isomer_shift_mm_per_s": null, "quadrupole_splitting_mm_per_s": 0.18, "Vzz_1e21_V_per_m2": 1.74, "asymmetry": 0, "Vzz_axis": "along c"}}}, "ground_state": {"method": "r²SCAN", "program": "dft", "energy_above_hull_meV_per_atom": 4, "magnetic_order": "none"}, "notes_on_the_results": {"notes": ["The parameters are for atoms at rest. Velocities are for the γ ray of 77.3 keV. The splitting has the sign of eQVzz, for the ground level's tabulated quadrupole moment Q of +547 mb (Stone, IAEA, INDC(NDS)-0833, 2021).", "At Au the isomer shift comes out as −0.87 mm/s.", "At Au, a coarser mesh of k-points changes the quadrupole splitting by 0.02 mm/s.", "By Löwdin's projections in the DFT code, Au's d orbitals hold 9.78 electrons, and dxy + dx²−y² − (dxz + dyz)/2 − dz² is −0.01, with z along the axis of Vzz. These counts move charge from anions to cations, so they compare only between sites with like neighbours, and to about 0.03 electron. A positive imbalance makes Vzz more positive, but uneven p orbitals, which aren't counted, often outweigh it.", "The isomer shift is against a source in Pt, from the density at the nucleus by a straight line that is fitted to the measured shifts of 12 sites. It misses those by nearly a fifth of their range, so the shift isn't given as a value.", "The remaining notes are on the crystal's structure and ground state.", "r²SCAN puts another form of this element lower, and its energy above the hull is measured from that."]}, "run_times": {"this_property": ["r²SCAN single point with electric field gradients (2 atoms, 34,983 k-points): 62 s on 4 vCPUs (Intel Xeon).", "r²SCAN single point with electric field gradients on a coarser k-mesh as a check (2 atoms, 13,328 k-points): 18 s on 4 vCPUs (Intel Xeon).", "r²SCAN single point (2 atoms, 7,406 k-points): 10 s on 4 vCPUs (AMD EPYC).", "Together these used 6.0 vCPU-minutes."]}}